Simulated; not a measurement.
{"fragment": "MoF6", "formula": "MoF6", "covered_by": "NH*, 12 in the cell, or 10.7 a nm²", "face": "Mo(110)", "about": "Part of a network of reactions for the thermal atomic layer deposition of Mo on itself. The slab was cut from the crystal at rev-vdW-DF2's lattice (a = 3.149 Å), and is 6.7 Å thick, with its lowest 50% of atoms held. In rev-vdW-DF2's tests of this slab with Cl, CO and an adatom, a finer k-mesh than the energies' moved an energy of adsorption by up to 0.03 eV (1.5%), a wider cell (where the site was the same) by 0.02 eV (0.8%), and more held layers by 0.02 eV (0.9%), where the percentages are of those energies' mean size. ", "method": "Plane-wave PAW DFT in our DFT code. rev-vdW-DF2 made the structures and vibrations, from starts that learned potentials proposed, and r²SCAN+rVV10, optB88-vdW and RPBE are single points on those structures. optB88-vdW is close kin to rev-vdW-DF2, so their agreement shows little. RPBE has no dispersion, so it binds large fragments too weakly, to the slab and to each other. A star marks what is adsorbed. Energies are electronic, with no zero-point energy unless they say so. PET-MAD ran with D3 dispersion. The slab is Mo64, with its lowest 32 atoms held, in a cell of 1.12 nm² by 25 Å, with a dipole correction. Its k-mesh is 2×2 shifted for structures and 3×3 for energies, which are extrapolated from a Gaussian smearing of 0.2 eV. Each energy had a search for lower electronic states. rev-vdW-DF2's also tested for a magnet, and the other methods have spin only where it found one. In a bond or a structure the slab's atoms are marked (s) and the layer's (l), and z is from the slab's highest atom under the layer alone. Atoms count as bonded within 1.22 times the sum of their covalent radii plus 0.1 Å, and hollows of different stacking aren't told apart. Wavenumbers are with the slab held still, so by the reduced mass the stretch of a bond to one of its atoms is too low, by up to about half where that atom is much the lighter. The layer is held still too, so the stretch of a heavy atom's bond to one of its light atoms can be several times too low. The layer's copies are spectators, and whatever the equation names is added to them. Every structure has that same count, which stay whole on the slab but are arranged anew, and its energy is taken against the layer alone, as its own search arranged it, which needn't be the lowest way. What is added can squeeze the spectators into the rest of a small cell, which can cost more than on a wide face at this coverage. Only a metal atom that is added, bare or in a complex, may bond to spectators, and not if one of its ligands is their like. Any other bond to one counts as another species, and so as another step. Whether such a layer would form, or last at a process's temperature, isn't tested here.", "the_layer_alone_in_rev-vdW-DF2": {"copies_by_their_bonds": {"N to 3 Mo": 8, "N to 4 Mo": 4}}, "known_errors": ["Against 9 binding energies of H, O and small molecules on Ru, Rh and Ir, derived from measurements, the mean absolute error was 0.33 eV (29% of the mean size) in rev-vdW-DF2, 0.49 (43%) in r²SCAN+rVV10, 0.33 (29%) in optB88-vdW and 0.29 (25%) in RPBE. In rev-vdW-DF2, all of them were too strong. RPBE's error is mostly that of NH₃ and two alkanes, which it binds too weakly or not at all. In rev-vdW-DF2, 7 differences between them of over 0.2 eV (0.61 on average) were 25% off, and 100% had the right sign. So rev-vdW-DF2 missed our pass mark (0.2 eV and 25%, with differences under 50% off and 85% right in sign). Trends between faces are barely tested. No measured case had a halogen, a precursor or a large ligand, or was on Mo or a compound.", "In all 26 whole reactions that were checked against tabulated enthalpies (of metal halides, carbonyls and RuO₄), all four methods put the way from the gaseous precursor to the film too far uphill, by a mean 1.6 to 1.9 eV a molecule (47% to 57% of the mean size). Their spread doesn't show this error, and how it's shared among the steps is unknown.", "That check is of clean faces. Among spectators only two values were checked, water's binding among O on Ru and CO's barrier to burning among O on Rh (with 0.44 of a layer, against the measured 0.5), and the mean absolute error was 0.18 eV (20% of the mean size) in rev-vdW-DF2, 0.33 (37%) in r²SCAN+rVV10, 0.18 (21%) in optB88-vdW and 0.27 (30%) in RPBE. These are too few for a pass.", "A lower arrangement may exist. A fragment that is no step's reactant has seldom had such a start.", "Of 161 random states and tops on covered faces, a search twice as long from another seed found one lower by over 0.1 eV for 29 (18%), by 1.12 eV at most, and only a higher one for 25. It found one for 1 of the 2 that had none.", "In 14 random cases with no spin in the narrower cells, VASP's r²SCAN+rVV10 gave the saddles' heights over their two ends within 0.008 eV of this program's on average (1.0% of their mean size), and 0.04 eV at worst."], "search": "The learned potential PET-MAD relaxed 56 starts, and then 32 changes to the lowest. The starts brought the free molecule down onto the layer or into a hole in it, or took its poses from the clean face, so a lower form may lie behind a barrier. Another learned potential relaxed the lowest again. DFT relaxed 5 of the proposed structures.", "reaction": "MoF6(g) → MoF6*", "its_energy_eV": {"covered": {"rev-vdW-DF2": -2.47, "r²SCAN+rVV10": -3.19, "optB88-vdW": -2.75, "RPBE": -1.52, "range": "1.67 eV, 67% of their mean size (0.72 eV without RPBE)", "signs": "agree"}, "clean": {"rev-vdW-DF2": -2.59, "r²SCAN+rVV10": -3.37, "optB88-vdW": -2.81, "RPBE": -1.46}}, "rise_from_the_clean_face_eV": {"rev-vdW-DF2": 0.12, "r²SCAN+rVV10": 0.19, "optB88-vdW": 0.06, "RPBE": -0.06, "range": "0.25 eV, 233% of their mean size (0.13 eV without RPBE)", "signs": "differ, but only by RPBE's"}, "in_rev-vdW-DF2": {"bonded": "F to 1 Mo (×2)", "bonded_on_the_clean_face": "Mo to 2 Mo; F to 1 Mo (×4)", "bonds_to_the_slab_Å": {"F3–Mo(s)": [2.27], "F4–Mo(s)": [2.25]}, "own_bonds_Å": {"Mo1–F2": 1.87, "Mo1–F3": 2.03, "Mo1–F4": 2.03, "Mo1–F5": 1.87, "Mo1–F6": 1.95, "Mo1–F7": 1.94}, "bader_charge_e": -1.35, "bader_charges_e": {"Mo1": 2.59, "F2": -0.59, "F3": -0.71, "F4": -0.71, "F5": -0.58, "F6": -0.67, "F7": -0.67}, "work_function_eV": {"the_layer_alone": 2.9, "with_it": 5.03}, "moment_of_the_cell_μB": 1.55, "wavenumbers_cm-1": "38 49 56 89 92 126 131 137 163 207 221 238 249 254 267 357 393 452 556 616 628", "to_the_nearest_spectators_Å": ["F6–H(l) 1.77", "F7–H(l) 2.02", "F7–H(l) 2.14"], "structure_Å": "Mo1 0.00 0.00 3.75; F2 0.52 -1.39 4.89; F3 -0.40 1.27 2.21; F4 0.49 -1.20 2.18; F5 -0.56 1.32 4.94; F6 1.82 0.69 3.73; F7 -1.81 -0.70 3.65; Mo(s) 0.20 1.55 0.04; Mo(s) 1.14 -1.00 0.04; H(l) 2.06 0.72 1.98; H(l) -2.90 0.15 2.19; H(l) -1.99 -2.27 2.20"}, "run_times": ["a search for a fragment's layers with the learned potential PET-MAD (100 atoms): 1,037 s on 16 vCPUs (AMD EPYC).", "anneals by molecular dynamics, and relaxations with a learned potential, and not DFT (88 atoms): 86 s on one shared H100.", "relaxations with a learned potential, and not DFT, 2 runs (88 to 95 atoms): 1 to 2 s each on one shared H100.", "rev-vdW-DF2 relaxation of a slab in our DFT code, 9 runs (88 to 95 atoms): 40 to 399 s each on 16 vCPUs (AMD EPYC).", "rev-vdW-DF2 single point on a slab in our DFT code, with a search for lower electronic states, 4 runs (88 to 95 atoms): 22 to 318 s each on 16 vCPUs (AMD EPYC).", "a search for a fragment's poses with the learned potential PET-MAD (71 atoms): 204 s on 16 vCPUs (AMD EPYC).", "a search for a fragment's poses among spectators with the learned potential PET-MAD, 2 runs (95 atoms): 210 to 897 s each on 16 vCPUs (AMD EPYC, Intel Xeon).", "r²SCAN+rVV10 single point on a slab in our DFT code, with a search for lower electronic states, 2 runs (88 to 95 atoms): 134 to 724 s each on 16 vCPUs (AMD EPYC).", "optB88-vdW single point on a slab in our DFT code, with a search for lower electronic states, 2 runs (88 to 95 atoms): 40 to 296 s each on 16 vCPUs (AMD EPYC).", "RPBE single point on a slab in our DFT code, with a search for lower electronic states, 2 runs (88 to 95 atoms): 44 to 278 s each on 16 vCPUs (AMD EPYC).", "rev-vdW-DF2 force constants of an adsorbate by finite differences in our DFT code, 2 runs (95 atoms): 464 to 585 s each on 16 vCPUs (AMD EPYC)."]}